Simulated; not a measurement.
{"formula": "LiNiPa2S5", "space_group": "Cmc2_1", "property": "plasma frequency and Fermi velocity", "method": {"name": "r²SCAN", "program": "The DFT code and BoltzTraP2 26.3.1", "known_error": "In our tests on 28 metals, its plasma frequencies missed the measured ones by 13% in the median and were mostly too high, most of all in the magnets Fe and FeSn, at 1.7 and 2.6 times the measured."}, "notes": ["BoltzTraP2 interpolated the bands from 481 irreducible k-points. The sums over the Fermi surface are at 300 K, without spin–orbit coupling. The plasma frequency is Drude's, unscreened. All electrons are taken to have one mean free path λ, which isn't calculated. Correlations that make electrons heavier are left out.", "In reality an actinide's 5f bands are much changed by spin–orbit coupling and by correlation, which are left out, so these figures are only a rough guide wherever those bands reach the Fermi level.", "These are the figures of the magnetic order that is given, and can change much with that order.", "The remaining notes are on the crystal's structure and ground state.", "Few compounds of Pa have been made, so a missing competing phase is likelier than usual.", "A partly filled 5f shell has several states in r²SCAN, and a calculation can end in one that is up to 0.1 eV per atom above the lowest, with another gap and another ranking of the magnetic orders.", "r²SCAN puts the filled 5f levels of protactinium too high and the empty ones too low, which can close a gap, and then makes its magnetic order unreliable.", "r²SCAN can give a metal moments that are too large, or that the real one lacks, and can choose the wrong order."], "caution": "The crystal's structure or ground state is in some doubt; see the notes after the results.", "structure": {"cell": {"a": 3.729, "b": 15.636, "c": 11.361}, "sites": [["Li", "4a", 0, 0.1712, 0], ["Ni", "4a", 0, 0.4534, 0.3803], ["Pa", "4a", 0, 0.1202, 0.3146], ["Pa", "4a", 0, 0.1233, 0.6686], ["S", "4a", 0, 0.0085, 0.9739], ["S", "4a", 0, 0.3044, 0.6595], ["S", "4a", 0, 0.3153, 0.328], ["S", "4a", 0, 0.3325, 0.9911], ["S", "4a", 0, 0.4944, 0.7064]], "relaxed_in": "r²SCAN", "starting_structure": "a calculated one from the Alexandria database"}, "values": {"plasma_frequency_eV": 1.1, "rms_fermi_velocity_1e5_m_per_s": 1.35, "resistivity_times_mean_free_path_1e-16_ohm_m2": 64.8, "lowest_plasma_frequency_eV": 0.72, "highest_plasma_frequency_eV": 1.41, "resistivity_times_mean_free_path_along_best_axis_1e-16_ohm_m2": 38.7, "resistivity_times_mean_free_path_along_worst_axis_1e-16_ohm_m2": 144, "spin_polarisation_of_current_percent": -17}, "ground_state": {"method": "r²SCAN", "program": "dft", "energy_above_hull_meV_per_atom": 42, "magnetic_order": "ferromagnetic"}, "notes_on_the_results": {"notes": ["The plasma frequency is 1.41 eV along a, 1.07 along c and 0.72 along b, with a root mean square of 1.10.", "The resistivity times λ is 38.7 × 10⁻¹⁶ Ω m² along a, 74.2 along c and 144 along b, with a harmonic mean of 64.8.", "The mean plasma frequency is 0.71 eV for the majority spin and 0.84 eV for the minority spin, which add in squares. In these sums the two spins have 0.38 and 0.09 states per eV and atom, with root-mean-square velocities of 0.97 and 2.38 × 10⁵ m/s. With one relaxation time, the current's spin polarisation is 17%, in favour of the minority spin.", "The remaining notes are on the crystal's structure and ground state.", "The ground state's moments on protactinium are the spins alone, without the orbital moments that spin–orbit coupling brings. The real moments on protactinium, and their order, may be quite different, or they may vanish.", "In its magnetic order, a distortion shifts atoms by up to 0.03 Å, which is averaged out in the structure that is given.", "Spin–orbit coupling takes the ground state's density of states at the Fermi level from 0.47 to 0.61 per eV per atom."]}, "run_times": {"this_property": ["r²SCAN single point with band energies, 5 runs (18 atoms, 320 k-points, spin-polarised): from 60 s (bands at 181 k-points) to 3.6 min (bands at 320 k-points) on 16 vCPUs, summing to 11 min.", "BoltzTraP2, band interpolation and Boltzmann transport, 3 runs (18 atoms): from 3 s (17 bands, 69 irreducible k-points) to 4 s (18 bands, 481 irreducible k-points) on 4 vCPUs (AMD EPYC), summing to 10 s.", "Together these used 2.8 vCPU-hours."]}}